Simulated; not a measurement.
{"formula": "Cs2AlPu3O12", "space_group": "C2/m", "property": "relaxed structure and formation energy", "method": {"name": "r²SCAN+U (U = 1 eV on Pu)", "program": "dft", "known_error": "On 18 oxides and halides of Np and Pu in our tests, each left out of the fit of its elements' energies, it missed measured formation enthalpies by 0.04 eV per atom on average, but, partly against estimated enthalpies, it put some halides 0.05 to 0.27 too low."}, "notes": ["A learned potential took the relaxation's first steps, and DFT finished it. No distortion of lower symmetry was looked for, except any that an order of spins or orbitals brings, so the crystal may be unstable against one.", "The values with spin–orbit coupling rest on a further run, with no atom moved and the spins started along c. All the others leave it out.", "The hull is built from a list of measured and predicted phases of these elements, in the same method. Most of those were relaxed by a learned potential and then loosely by DFT, which in a few left the potential's cell as it was.", "The energies of the metals with a U, and of O₂, F₂ and Cl₂, each have a shift that is fitted to measured formation enthalpies.", "The density takes Pu's mass number as 244.", "A label such as Pu1 counts that element's sites, in the structure's order.", "The formation energy is relative to bcc Cs, fcc Al, Pu's fitted energy and O₂'s fitted energy.", "Our list of phases has no other structure of this formula, so none was compared.", "The moments on plutonium are the spins alone, without the orbital moment, which opposes the spin and is usually as large or larger. The real moments on plutonium, and their order, may be quite different, or they may vanish.", "Plutonium has no stable isotope, so this crystal is radioactive.", "Its gap is called direct or indirect in the zone of the magnetic cell, which is twice as large as the crystal's primitive cell and folds its bands.", "The formation energy isn't corrected for spin–orbit coupling.", "In our tests on NpO₂ and PuO₂, the gap in r²SCAN+U was 0.9 to 1.4 eV too narrow (against the measured gaps in McCleskey et al., J. Appl. Phys. 113, 013515, 2013).", "With spin–orbit coupling a gap in r²SCAN+U is usually too narrow, so it needn't be nearer the real one than the gap without.", "r²SCAN+U can choose the wrong magnetic order, or give one to a crystal that really has none.", "With a U, an order of the f orbitals can distort a crystal far more than it really does."], "caution": "Some of these results are doubtful; see the notes after them.", "structure": {"cell": {"a": 12.177, "b": 7.807, "c": 7.294, "beta": 119.88}, "sites": [["Cs", "4i", 0.3692, 0, 0.6183], ["Al", "2a", 0, 0, 0], ["Pu", "2c", 0, 0, 0.5], ["Pu", "4e", 0.25, 0.25, 0], ["O", "4i", 0.053, 0, 0.2884], ["O", "4i", 0.3252, 0, 0.0635], ["O", "8j", 0.1224, 0.1761, 0.0566], ["O", "8j", 0.1295, 0.1833, 0.664]], "relaxed_in": "r²SCAN+U (U = 1 eV on Pu)", "before_relaxation": {"source": "a calculated one from the Alexandria database", "space_group": "R-3m", "cell": {"a": 7.844, "c": 17.357}, "sites": [["Cs", "6c", 0, 0, 0.3727], ["Al", "3a", 0, 0, 0], ["Pu", "9d", 0.5, 0, 0.5], ["O", "18h", 0.1169, 0.8831, 0.9378], ["O", "18h", 0.1268, 0.8732, 0.1965]]}}, "values": {"formation_energy_eV_per_atom": -2.559, "energy_above_hull_meV_per_atom": 83, "band_gap_eV": 1.32, "gap_is_direct": false, "least_direct_gap_eV": 1.35, "density_g_per_cm3": 6.72, "volume_Å3_per_atom": 16.7, "magnetic_order": "antiferromagnetic", "kind_of_order_is_decided_in_this_method": true, "net_moment_μB_per_formula_unit": 0.0, "band_gap_with_spin_orbit_eV": 1.08, "dimensions_of_bonding": 3, "is_polar": false, "nearest_neighbours_Å": {"Al–O": 1.87, "Pu–O": 1.89, "Cs–O": 3.22}, "neighbours": {"Cs": "18 O at 3.22 to 4.04 Å", "Al": "6 O (2 at 1.87 and 4 at 1.92 Å) [AlO₆ octahedron]", "Pu1": "6 O (2 at 1.95 and 4 at 2.02 Å) [PuO₆ octahedron]", "Pu2": "6 O (2 at 1.89, 2 at 2.11 and 2 at 2.20 Å) [PuO₆ octahedron, uneven bonds]", "O1 and O3": "1 Al at 1.87 to 1.92 Å, 1 Pu at 1.89 to 1.95 Å and 1 Cs at 3.37 to 3.43 Å", "O2": "2 Pu at 2.11 Å (136° apart) and 3 Cs (1 at 3.26, 1 at 3.55 and 1 at 3.81 Å)", "O4": "2 Pu at 2.02 and 2.20 Å (136° apart) and 2 Cs at 3.22 and 3.41 Å"}, "shortest_distances_of_other_pairs_Å": {"Al–Pu": 3.62, "Pu–Pu": 3.9}, "lowest_mixture_of_other_formulas": [{"formula": "CsPuO4", "space_group": "P2_1/c", "share_of_atoms": 0.667, "formation_energy_eV_per_atom": -2.352, "structure_is_by_analogy": true}, {"formula": "PuO2", "space_group": "Fm-3m", "share_of_atoms": 0.167, "formation_energy_eV_per_atom": -3.613, "structure_is_from": "the Materials Project"}, {"formula": "Al2O3", "space_group": "R-3c", "share_of_atoms": 0.139, "formation_energy_eV_per_atom": -3.397, "structure_is_from": "the Materials Project"}, {"formula": "O2", "share_of_atoms": 0.028}], "energy_above_that_mixture_meV_per_atom": 83}, "notes_on_the_results": {"notes": ["The crystal's relaxation began in space group R-3m with 18 atoms in the primitive cell, and didn't keep that symmetry.", "Through its 6 O, Al shares corners with 6 Pu. Through its 6 O, each Pu shares corners with 2 Al and 4 Pu (Pu–O–Pu 136°). That count leaves out Cs.", "Occupations of the f shells' natural orbitals, out of 1 for each spin, with U = 1 eV on Pu: Pu1, majority 0.99, 0.53, 0.49, 0.47, 0.25, 0.24 × 2 and minority 0.39, 0.33, 0.31, 0.21, 0.20, 0.18, 0.00; Pu2, majority 0.99, 0.97, 0.58, 0.40, 0.27, 0.24, 0.20 and minority 0.40, 0.24, 0.20, 0.15, 0.14, 0.07, 0.00. These 5f orbitals are found without spin–orbit coupling, which would mix them, so the real states are combinations of them.", "The electrons with a U may settle in several states, and this is the lowest that a search found in this cell. The orbitals with a U have less symmetry than the starting structure, and the atoms were free to follow.", "Its band edges weren't searched for again with spin–orbit coupling, so its gap with that may be too wide."]}, "run_times": {"relaxation_and_ground_state": ["The learned potential PET-OMat, first guess at the structure, which DFT may not use (18 atoms): 6 s on 4 vCPUs (AMD EPYC).", "r²SCAN+U single point, 14 runs (18 atoms): from 27 s (36 k-points, light settings) to 4.7 min (50 k-points, spin-polarised) on 4 vCPUs (Intel Xeon), summing to 24 min.", "r²SCAN+U single point, 13 runs (spin-polarised): from 16 s (36 atoms, 15 k-points, light settings) to 1.8 min (18 atoms, 144 k-points) on 16 vCPUs (Intel Xeon), summing to 11 min.", "r²SCAN+U search for the lowest filling of the orbitals, 3 runs (spin-polarised, light settings): from 40 s (36 atoms, 4 k-points) to 5.8 min (18 atoms, 2×2×2 k-mesh) on 4 vCPUs (Intel Xeon), summing to 9.1 min.", "r²SCAN+U relaxation, 6 runs (spin-polarised): from 1.7 min (18 atoms, 5×5×5 k-mesh, 2 steps) to 12 min (18 atoms, 60 k-points, 19 steps) on 16 vCPUs (Intel Xeon), summing to 29 min.", "r²SCAN+U single point with band energies, 3 runs (36 atoms, spin-polarised): from 39 s (15 k-points, bands at 9 k-points) to 2.4 min (72 k-points, bands at 60 k-points) on 16 vCPUs (Intel Xeon), summing to 4.6 min.", "r²SCAN+U+SOC single point with band energies (36 atoms, 15 k-points, bands at 9 k-points): 12 min on 16 vCPUs (Intel Xeon).", "Together these used 17 vCPU-hours."]}}